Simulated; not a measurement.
{"material": "Ge/Si on Si₀.₆₅₆₂₅Ge₀.₃₄₃₇₅(110)", "family": "junctions of silicon, germanium and tin", "design": {"substrate": "Si0.65625Ge0.34375", "face": "110", "first": "Ge", "second": "Si"}, "junction": "Ge/Si on Si₀.₆₅₆₂₅Ge₀.₃₄₃₇₅(110)", "substrate": "Si0.65625Ge0.34375", "face": "110", "method": "VASP. Each layer is strained to the substrate's lattice and relaxed in r²SCAN+rVV10. Its band edges are HSE06's, plus the shift that spin–orbit coupling gives the valence edge in r²SCAN. A superlattice of the two, relaxed in r²SCAN, lines them up. An alloy's conduction edge is the centre of its lowest unfolded valley.", "check_against_measurements": {"summary": "Against 19 measured junctions on (001), the barrier for holes missed by 0.10 eV on average, which passed narrowly. Most were measured by only one laboratory each, 17 have pure silicon as one side, and only three differ in tin, by up to 10%. The four barriers for electrons all join silicon to alloys with at most 35% germanium, so those in germanium-rich or tin alloys are unchecked, as are junctions of germanium with its tin alloys, the (110) face and the gaps.", "properties": {"barrier for holes": {"bar": "met", "least_change_taken_as_resolved": "0.2 eV"}, "barrier for electrons": {"bar": "missed, with only four measured junctions against the six needed, though those were 0.05 eV off on average", "least_change_taken_as_resolved": "0.2 eV"}}}, "limits": "The atoms are at rest and the interfaces abrupt. Each layer is taken as coherent and uniform, whether or not it could be grown so. This method's gaps are mostly too small, by up to about 0.3 eV in cubic III–V compounds, 0.5 in cubic II–VI ones and 0.9 in ZnO, so it can close a narrow gap that is really open.", "definition": "A barrier is the step in energy that a carrier meets in passing from the first layer into the second, as the mean of the superlattice's two interfaces. For electrons it is the second layer's conduction edge less the first's, and for holes the first layer's valence edge less the second's.", "barriers_eV": {"HSE06": {"electrons": -0.36, "holes": 0.83}, "HSE06 with spin–orbit coupling": {"electrons": -0.36, "holes": 0.905}}, "alignment_as_calculated": "of type II, with electrons in the second layer and holes in the first, whose edges lie 0.12 eV apart (within the method's error of touching)", "first_layer": {"material": "Ge", "cell": "four atoms", "unstrained_a_by_Vegards_law_A": 5.65, "mean_strain_in_plane_percent": -2.53, "strain_along_growth_axis_percent": 1.34, "mean_tensile_stress_in_plane_GPa": -4.8, "mean_bond_lengths_A": {"Ge–Ge": 2.417}, "band_gap_eV": {"HSE06": 0.555, "HSE06 with spin–orbit coupling": 0.477}, "HSE06_valleys_above_conduction_edge_eV": {"L": [0.49, 0.49, 0.0, 0.0], "Δ": [0.37, 0.37, 0.05], "X": [0.56, 0.56, 0.06], "Γ": [0.51]}, "r2SCAN_splitting_of_top_two_valence_bands_eV": 0.146, "structure_before_relaxing": {"cell_A": [[3.894, 0.0, 0.0], [0.0, 5.507, 0.0], [0.0, 0.0, 4.057]], "symbols": ["Ge", "Ge", "Ge", "Ge"], "positions_A": [[0.0, 0.0, 1.014], [0.0, 1.377, 3.043], [1.947, 2.754, 3.043], [1.947, 4.13, 1.014]]}, "structure_after_relaxing": {"cell_A": [[3.894, 0.0, 0.0], [0.0, 5.507, 0.0], [0.0, 0.0, 4.049]], "symbols": ["Ge", "Ge", "Ge", "Ge"], "positions_A": [[0.0, 0.016, 1.012], [-0.0, 1.361, 3.037], [1.947, 2.769, 3.037], [1.947, 4.115, 1.012]]}}, "second_layer": {"material": "Si", "cell": "four atoms", "unstrained_a_by_Vegards_law_A": 5.432, "mean_strain_in_plane_percent": 1.38, "strain_along_growth_axis_percent": -0.64, "mean_tensile_stress_in_plane_GPa": 3.0, "mean_bond_lengths_A": {"Si–Si": 2.369}, "band_gap_eV": {"HSE06": 1.025, "HSE06 with spin–orbit coupling": 1.023}, "HSE06_valleys_above_conduction_edge_eV": {"Δ": [0.0, 0.0, 0.06], "X": [0.16, 0.16, 0.09], "L": [0.9, 0.9, 1.1, 1.1], "Γ": [2.03]}, "r2SCAN_splitting_of_top_two_valence_bands_eV": 0.165, "structure_before_relaxing": {"cell_A": [[3.894, 0.0, 0.0], [0.0, 5.507, 0.0], [0.0, 0.0, 3.81]], "symbols": ["Si", "Si", "Si", "Si"], "positions_A": [[0.0, 0.0, 0.952], [0.0, 1.377, 2.857], [1.947, 2.754, 2.857], [1.947, 4.13, 0.952]]}, "structure_after_relaxing": {"cell_A": [[3.894, 0.0, 0.0], [0.0, 5.507, 0.0], [0.0, 0.0, 3.816]], "symbols": ["Si", "Si", "Si", "Si"], "positions_A": [[-0.0, -0.007, 0.954], [0.0, 1.383, 2.862], [1.947, 2.747, 2.862], [1.947, 4.137, 0.954]]}}, "superlattice_before_relaxing": {"cell_A": [[3.894, 0.0, 0.0], [0.0, 5.507, 0.0], [0.0, 0.0, 31.461]], "symbols": ["Ge", "Ge", "Ge", "Ge", "Ge", "Ge", "Ge", "Ge", "Ge", "Ge", "Ge", "Ge", "Ge", "Ge", "Ge", "Ge", "Si", "Si", "Si", "Si", "Si", "Si", "Si", "Si", "Si", "Si", "Si", "Si", "Si", "Si", "Si", "Si"], "positions_A": [[0.0, 0.016, 1.012], [0.0, 1.361, 3.037], [1.947, 2.769, 3.037], [1.947, 4.115, 1.012], [0.0, 0.016, 5.061], [0.0, 1.361, 7.085], [1.947, 2.769, 7.085], [1.947, 4.115, 5.061], [0.0, 0.016, 9.11], [0.0, 1.361, 11.134], [1.947, 2.769, 11.134], [1.947, 4.115, 9.11], [0.0, 0.016, 13.158], [0.0, 1.361, 15.183], [1.947, 2.769, 15.183], [1.947, 4.115, 13.158], [0.0, 5.5, 17.149], [0.0, 1.383, 19.057], [1.947, 2.747, 19.057], [1.947, 4.137, 17.149], [0.0, 5.5, 20.965], [0.0, 1.383, 22.874], [1.947, 2.747, 22.874], [1.947, 4.137, 20.965], [0.0, 5.5, 24.782], [0.0, 1.383, 26.69], [1.947, 2.747, 26.69], [1.947, 4.137, 24.782], [0.0, 5.5, 28.598], [0.0, 1.383, 30.506], [1.947, 2.747, 30.506], [1.947, 4.137, 28.598]]}, "superlattice_after_relaxing": {"cell_A": [[3.894, 0.0, 0.0], [0.0, 5.507, 0.0], [0.0, 0.0, 31.461]], "symbols": ["Ge", "Ge", "Ge", "Ge", "Ge", "Ge", "Ge", "Ge", "Ge", "Ge", "Ge", "Ge", "Ge", "Ge", "Ge", "Ge", "Si", "Si", "Si", "Si", "Si", "Si", "Si", "Si", "Si", "Si", "Si", "Si", "Si", "Si", "Si", "Si"], "positions_A": [[0.0, 0.029, 0.98], [0.0, 1.357, 3.023], [1.947, 2.774, 3.023], [1.947, 4.101, 0.98], [0.0, 0.018, 5.055], [0.0, 1.36, 7.084], [1.947, 2.771, 7.084], [1.947, 4.113, 5.055], [-0.0, 0.017, 9.113], [-0.0, 1.359, 11.142], [1.947, 2.771, 11.142], [1.947, 4.113, 9.113], [-0.0, 0.02, 13.173], [-0.0, 1.348, 15.215], [1.947, 2.783, 15.215], [1.947, 4.11, 13.173], [-0.0, 5.486, 17.178], [-0.0, 1.388, 19.064], [1.947, 2.743, 19.064], [1.947, 4.152, 17.178], [-0.0, 5.499, 20.967], [-0.0, 1.384, 22.873], [1.947, 2.746, 22.873], [1.947, 4.138, 20.967], [0.0, 5.5, 24.78], [0.0, 1.384, 26.687], [1.947, 2.746, 26.687], [1.947, 4.137, 24.78], [0.0, 5.496, 28.59], [0.0, 1.398, 30.477], [1.947, 2.732, 30.477], [1.947, 4.141, 28.59]]}, "run_times": ["r²SCAN+rVV10 relaxation of a strained layer in VASP, 2 runs (4 atoms): 63 to 198 s each on 16 vCPUs (AMD EPYC).", "r²SCAN and HSE06 levels of a strained layer in VASP, 2 runs (4 atoms): 30 to 334 s each on 16 vCPUs (AMD EPYC).", "r²SCAN levels of a strained layer, without and with spin–orbit coupling, in VASP, 2 runs (4 atoms): 43 to 54 s each on 16 vCPUs (Intel Xeon).", "r²SCAN relaxation of the superlattice in VASP (32 atoms): 423 s on 16 vCPUs (AMD EPYC)."]}